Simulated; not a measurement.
{"step": "MoF5* + H* → MoF4* + HF*", "covered_by": "H*, 9 in the cell, or 7.3 a nm²", "face": "tetragonal MoSi₂(112)", "about": "Part of a network of reactions for the thermal atomic layer deposition of MoSi2 on itself. The slab was cut from the crystal at rev-vdW-DF2's lattice (a = 3.215, c = 7.867 Å), and is 8.3 Å thick, with its lowest 57% of atoms held and Si outermost. In rev-vdW-DF2 it had the lowest surface energy of 19 endings of 9 low-index faces that aren't polar, each in its smallest cell, at chemical potentials midway between those of the film's equilibria with its two neighbouring solids. In rev-vdW-DF2's tests of this slab with Cl, CO and an adatom, a finer k-mesh than the energies' moved an energy of adsorption by up to 0.02 eV (1.8%), a wider cell (where the site was the same) by 0.03 eV (2.3%), and more held layers by 0.09 eV (7.4%), where the percentages are of those energies' mean size. Its outer atoms shift off their symmetric places, in patterns that lie within 0.02 eV a cell of one another. The film is taken to be this form of the crystal, though it may grow in another, or be amorphous.", "method": "Plane-wave PAW DFT in our DFT code. rev-vdW-DF2 made the structures and vibrations, from starts that learned potentials proposed, and r²SCAN+rVV10, optB88-vdW and RPBE are single points on those structures. optB88-vdW is close kin to rev-vdW-DF2, so their agreement shows little. RPBE has no dispersion, so it binds large fragments too weakly, to the slab and to each other. A star marks what is adsorbed. Energies are electronic, with no zero-point energy unless they say so. PET-MAD ran with D3 dispersion. The slab is Mo24Si60, with its lowest 48 atoms held, in a cell of 1.24 nm² by 25 Å, with a dipole correction. Its k-mesh is 2×2 shifted for structures and 3×3 for energies, which are extrapolated from a Gaussian smearing of 0.2 eV. Each energy had a search for lower electronic states. rev-vdW-DF2's also tested for a magnet, and the other methods have spin only where it found one. In a bond or a structure the slab's atoms are marked (s) and the layer's (l), and z is from the slab's highest atom under the layer alone. Atoms count as bonded within 1.22 times the sum of their covalent radii plus 0.1 Å, and hollows of different stacking aren't told apart. Wavenumbers are with the slab held still, so by the reduced mass the stretch of a bond to one of its atoms is too low, by up to about half where that atom is much the lighter. The layer is held still too, so the stretch of a heavy atom's bond to one of its light atoms can be several times too low. The layer's copies are spectators, and whatever the equation names is added to them. Every structure has that same count, which stay whole on the slab but are arranged anew, and its energy is taken against the layer alone, as its own search arranged it, which needn't be the lowest way. What is added can squeeze the spectators into the rest of a small cell, which can cost more than on a wide face at this coverage. Only a metal atom that is added, bare or in a complex, may bond to spectators, and not if one of its ligands is their like. Any other bond to one counts as another species, and so as another step. Whether such a layer would form, or last at a process's temperature, isn't tested here. Each reactant and product is at its lowest found, in a cell of its own with the whole layer. But MoF5* was sought by landing the free molecule, so a lower form may lie behind a barrier. A path may pass through such a form, and the values still count from the given one.", "the_layer_alone_in_rev-vdW-DF2": {"copies_by_their_bonds": {"H to 1 Si": 6, "H to 1 Mo and 1 Si": 3}}, "search": "The learned potential PET-MAD began 18 scans and 40 guesses with the bonds half made, tried tops in 80 further arrangements of the spectators, and refined the lowest. DFT tried 1 of its lowest paths, and a lower one may exist. Moves between sites, of the spectators too, are taken to be faster than the step.", "known_errors": ["Against 15 barriers of small molecules on Ru, Rh, Ir and NiAl, derived from measurements (three are those of functionals that match molecular beams, one of them RPBE), the mean absolute error was 0.41 eV (46% of the mean size) in rev-vdW-DF2, 0.50 (55%) in r²SCAN+rVV10, 0.35 (39%) in optB88-vdW and 0.16 (18%) in RPBE. On average rev-vdW-DF2 put the 7 from the gas 0.56 eV (77%) too low, the 5 splittings on the surface 0.29 eV (31%) too low and the 3 recombinations 0.28 eV (22%) too high. In rev-vdW-DF2, 29 differences between them of over 0.2 eV (0.87 on average) were 58% off, and 86% had the right sign. So rev-vdW-DF2 missed our pass mark (0.2 eV and 25%, with differences under 50% off and 85% right in sign). RPBE met it. Trends between faces are barely tested. No measured case had a halogen, a precursor or a large ligand, or was on Mo or a silicide.", "In all 26 whole reactions that were checked against tabulated enthalpies (of metal halides, carbonyls and RuO₄), all four methods put the way from the gaseous precursor to the film too far uphill, by a mean 1.6 to 1.9 eV a molecule (47% to 57% of the mean size). Their spread doesn't show this error, and how it's shared among the steps is unknown.", "That check is of clean faces. Among spectators only two values were checked, water's binding among O on Ru and CO's barrier to burning among O on Rh (with 0.44 of a layer, against the measured 0.5), and the mean absolute error was 0.18 eV (20% of the mean size) in rev-vdW-DF2, 0.33 (37%) in r²SCAN+rVV10, 0.18 (21%) in optB88-vdW and 0.27 (30%) in RPBE. These are too few for a pass.", "A lower arrangement may exist. A fragment that is no step's reactant has seldom had such a start.", "Of 161 random states and tops on covered faces, a search twice as long from another seed found one lower by over 0.1 eV for 29 (18%), by 1.12 eV at most, and only a higher one for 25. It found one for 1 of the 2 that had none.", "In 14 random cases with no spin in the narrower cells, VASP's r²SCAN+rVV10 gave the saddles' heights over their two ends within 0.008 eV of this program's on average (1.0% of their mean size), and 0.04 eV at worst."], "outcome": "On the lowest proposed path DFT couldn't converge this step's saddle, so the barrier is only an estimate, which may be too high or too low. The top is no stationary point: DFT relaxed it with its reacting coordinates held where PET-MAD's path was highest, and with springs on any other bond within the adsorbate that was about to part. ", "in_rev-vdW-DF2": {"apart": {"MoF5*": "Mo to 1 Mo and 2 Si; F to 1 Si (×3)", "H*": "H to 1 Si"}, "at_the_top": {"bonds_to_the_slab_Å": {"Mo1–Si(s)": [2.48, 2.93], "Mo1–Mo(s)": [2.93], "F2–Si(s)": [1.7], "F6–Si(s)": [1.69], "H7–Si(s)": [1.8]}, "own_bonds_Å": {"Mo1–F2": 2.42, "Mo1–F3": 2.13, "Mo1–F4": 1.87, "Mo1–F5": 1.89, "Mo1–F6": 2.43}, "bader_charge_e": -1.7, "bader_charges_e": {"Mo1": 1.69, "F2": -0.85, "F3": -0.63, "F4": -0.56, "F5": -0.61, "F6": -0.84, "H7": 0.1}, "work_function_eV": {"the_layer_alone": 4.85, "with_it": 5.57}, "moment_of_the_cell_μB": 0.9, "wavenumbers_cm-1": "1195i 59 72 92 131 137 154 166 176 178 185 212 232 247 427 505 523 595 637 651 1098", "to_the_nearest_spectators_Å": ["F2–H(l) 2.37", "F5–H(l) 2.85", "F2–H(l) 2.87"]}}, "notes": ["The clean face's top is no saddle.", "Past the top further bonds part, to give MoF3* + HF* + F*, so the path doesn't end at the equation's products."], "doubts": ["Some of these results are doubtful; see the notes after them."], "notes_on_the_results": {"doubts": ["MoF5*, with the layer, moves an atom of the slab by about 0.81 Å, so it doesn't simply lie on the face as that was cut."]}, "run_times": ["a search for a fragment's layers with the learned potential PET-MAD (113 atoms): 2,880 s on 16 vCPUs (AMD EPYC).", "anneals by molecular dynamics, and relaxations with a learned potential, and not DFT (93 atoms): 134 s on one shared H100.", "relaxations with a learned potential, and not DFT (93 atoms): 2 s on one shared H100.", "rev-vdW-DF2 relaxation of a slab in our DFT code, 5 runs (93 atoms): 46 to 217 s each on 16 vCPUs (AMD EPYC, Intel Xeon).", "rev-vdW-DF2 single point on a slab in our DFT code, with a search for lower electronic states, 4 runs (93 to 100 atoms): 22 to 321 s each on 16 vCPUs (AMD EPYC, Intel Xeon).", "a search for a fragment's poses with the learned potential PET-MAD (90 atoms): 601 s on 16 vCPUs (AMD EPYC).", "a search for a step's saddles with the learned potential PET-MAD, 2 runs (91 to 100 atoms): 2,209 to 4,016 s each on 16 vCPUs (AMD EPYC, Intel Xeon).", "a search for a fragment's poses among spectators with the learned potential PET-MAD (99 atoms): 699 s on 16 vCPUs (AMD EPYC).", "rev-vdW-DF2 search for a saddle and its ends in our DFT code, with the learned potential PET-MAD choosing the steps (100 atoms): 5,899 s on 16 vCPUs (AMD EPYC).", "r²SCAN+rVV10 single point on a slab in our DFT code, with a search for lower electronic states, 2 runs (93 to 100 atoms): 157 to 1,664 s each on 16 vCPUs (AMD EPYC, Intel Xeon).", "optB88-vdW single point on a slab in our DFT code, with a search for lower electronic states, 2 runs (93 to 100 atoms): 42 to 252 s each on 16 vCPUs (AMD EPYC).", "RPBE single point on a slab in our DFT code, with a search for lower electronic states, 2 runs (93 to 100 atoms): 32 to 218 s each on 16 vCPUs (AMD EPYC).", "rev-vdW-DF2 force constants of an adsorbate by finite differences in our DFT code, 2 runs (100 atoms): 350 to 593 s each on 16 vCPUs (AMD EPYC)."]}